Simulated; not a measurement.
{"formula": "CsBeF3", "space_group": "Pnma", "property": "band gap under pressure", "method": {"name": "r²SCAN, from cells of slightly less and more volume with the shape and atoms relaxed, at 0 K", "program": "dft", "known_error": "In our tests of r²SCAN on nine mostly stiff crystals without moments, the gap's dE/d ln V was on average 1.0 eV from the measured one and its dE/dP 7 meV per GPa, though a soft crystal's error per GPa can be many times that."}, "notes": ["The remaining notes are on the crystal's structure and ground state.", "The gap of a halide in r²SCAN is typically 25 to 35% too narrow, by our tests."], "caution": "Some of these results are doubtful; see the notes after them.", "structure": {"cell": {"a": 4.823, "b": 6.047, "c": 12.523}, "sites": [["Cs", "4c", 0.2337, 0.25, 0.105], ["Be", "4c", 0.319, 0.25, 0.8203], ["F", "4c", 0.1409, 0.25, 0.7135], ["F", "8d", 0.2368, 0.5392, 0.382]], "relaxed_in": "r²SCAN", "starting_structure": "a calculated one from the Materials Cloud three-dimensional crystals database, as copied in the data set Massive Atomic Diversity"}, "values": {"gap_slope_with_pressure_meV_per_GPa": 259, "gap_slope_with_log_volume_eV": -4.72, "least_direct_gap_slope_with_log_volume_eV": -5.36, "hydrostatic_bulk_modulus_GPa": 18.2}, "ground_state": {"method": "r²SCAN", "program": "dft", "energy_above_hull_meV_per_atom": 0, "band_gap_eV": 7.66, "magnetic_order": "none"}, "notes_on_the_results": {"notes": ["With 2% less and more volume (steps of 0.02 in ln V), and the shape and atoms relaxed, the pressure changes by +0.38 and −0.35 GPa, which is a bulk modulus of 18.2 GPa. Each 1% of volume changes a by 0.16%, b by 0.20% and c by 0.64%.", "The r²SCAN gap changes by +95 meV when squeezed and by −94 meV when stretched, so dE/d ln V is −4.72 eV and dE/dP is 259.3 meV per GPa.", "The least direct gap changes by +109 meV when squeezed and by −105 meV when stretched, so its dE/d ln V is −5.36 eV and its dE/dP is 294.8 meV per GPa.", "Its elastic constants didn't settle whether the structure is mechanically stable, and these results are for it with its symmetry kept.", "The remaining notes are on the crystal's structure and ground state.", "The crystal's relaxation began in space group P2_12_12_1 with 20 atoms in the primitive cell, and ended within 0.03 Å of the higher symmetry of space group Pnma."]}, "run_times": {"this_property": ["r²SCAN relaxation in a fixed cell, 6 runs (20 atoms, 96 k-points): from 11 s (1 step) to 33 s (5 steps) on 16 vCPUs (AMD EPYC), summing to 2.2 min.", "r²SCAN single point with band energies, 3 runs (20 atoms, 24 k-points): from 16 s (bands at 26 k-points) to 16 s (bands at 25 k-points) on 4 vCPUs (AMD EPYC), summing to 48 s.", "Together these used 38 vCPU-minutes."]}}